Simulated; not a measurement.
{"formula": "BAs", "crystal": "BAs", "space_group": "F-43m", "property": "how much a point defect lowers the lattice thermal conductivity", "of": {"defect": "S on As's site", "site": "4c (0.25, 0.25, 0.25)", "charge": 1, "unpaired_electrons": 0, "guest's_distance_from_that_site_in_r²SCAN_Å": 0.0, "masses_amu": {"S": 32.1, "As": 74.9}, "1e20_per_cm3_as_percent_of_the_atoms": 0.14}, "series": ["Defects on As's site in BAs, at a charge of +1, as scatterers of heat", "S on As's site in BAs, at each charge, as a scatterer of heat", "S on As's site in different crystals, at a charge of +1, as a scatterer of heat"], "method": {"programs": "VASP 6.6.1 for the forces, phono3py 4.13 for three-phonon scattering and the Boltzmann equation, FourPhonon 1.3 for four-phonon scattering, and our own scripts for the sum over the three lowest branches, isotope scattering (by Tamura's formula), relaxations, force constants and T-matrix", "steps": ["The defect's spin and starting structure were taken from a separate search of ours in VASP, among several structures. By that search's energies in r²SCAN, set against HSE06's band edges, this is its stable charge for Fermi levels from 0 to 1.62 eV above the valence-band top, in a gap of 1.83 eV.", "It was relaxed in r²SCAN in supercells of 64 and 216 sites, and from r²SCAN's structure in HSE06 and in PBEsol in 64, each at that method's own lattice constants, in a uniform background charge. Since one k-point can distort a defect in the small supercell, r²SCAN relaxed it there with 4 symmetric ones, and the force that one alone then leaves was taken out of the other two methods' relaxations. Its distances and stretching constants are given for the large supercell in r²SCAN, and for the small one in the other two.", "In each of those, force constants were calculated for the guest and its first neighbours, and for any far-moved or spin-bearing atoms and their neighbours, by moves of ±0.02 Å, with symmetry used for equivalent atoms. In r²SCAN's small supercell that was done for the nearest 17 atoms, out to about the second neighbours, and every method takes the outer ones' part from there. HSE06 and PBEsol take the change from the small supercell to the large one from r²SCAN. Further out, to about 9 Å, the change in the force constants comes from the defect's strain and the pure crystal's third-order constants.", "Each phonon's rate of scattering is the T-matrix's, which holds to all orders for one defect in an endless crystal (after Mingo and others, 2010). It's averaged over the defect's orientations, multiplied by the concentration, and added to the phonon's other rates. A rate that is given for a frequency is a weighted mean over the phonons within about 12% of it, each scaled to it as the fourth power (or within about 20% and as the square, for the pure crystal's). So near a sharp resonance it can be far from the rate at that very frequency. Mass and bonds interfere, so their separate parts don't add up to the whole. A resonance here is a frequency at which one scattering channel's phase shift rises through an odd multiple of π/2, where that channel scatters as strongly as it can. It may be sharp or very broad, and is counted only if the shift goes on by at least 0.1π before it falls back. The shifts are found with the crystal's spectrum smoothed over about 0.2% of its highest frequency, so a resonance that needs a sharper feature of that spectrum, such as a flat band's edge, isn't counted. In 200 tests on coarser grids of frequencies and wavevectors, 96% gave the same result within 3%. In the others the lowest resonance moved by up to 60%, or was found on only one grid.", "The pure crystal was relaxed in each method, at 0 K and with no thermal expansion. HSE06's was relaxed in r²SCAN with the hybrid's change in the forces and stress added, as found in a supercell of 64 atoms.", "Its harmonic force constants come from moving each atom by ±0.02 Å, in r²SCAN in a supercell of 216 atoms. HSE06's and PBEsol's are those, plus the method's own difference from r²SCAN in 64 atoms. Each supercell has one k-point, away from Γ, and a cutoff of 420 eV. The dipoles' long-range part has VASP's Born charges in PBEsol, and the electronic permittivity in r²SCAN from our DFT code.", "Its third- and fourth-order constants were fitted to the forces in small, randomly shaken supercells, in r²SCAN and in PBEsol. HSE06 has no fit of its own. It takes r²SCAN's, with the third order multiplied by 1.04, the ratio of the two methods' cubic forces in one shaken supercell.", "The conductivity is the lattice's alone, with three-phonon, four-phonon and natural isotope scattering, and is a mean over directions unless one is named. Relaxation times were summed over a mesh of 29,791 wavevectors, except in the three lowest branches, which our own script summed over 6,000 distinct ones that crowd towards Γ. There the three- and four-phonon rates are interpolated, with the three-phonon ones near Γ calculated on meshes two and four times as fine. For longer waves than were calculated, both are taken to fall as the square of the frequency. What the full solution of the Boltzmann equation adds to the relaxation times' result was taken from a mesh of 9,261 wavevectors, and the tunnelling between branches was added."], "known_error": "This method missed our pass mark against measurements at 300 K. For 11 impurities that give few free carriers, r²SCAN's added thermal resistivity is typically off by a factor of 1.6, either way, where the mark was 1.5. The worst three are off by 2.5 to 3, and the conductivity itself typically by 22%. Of 21 pairs of their samples that differ clearly, 15 are in the right order. A twelfth impurity gave no result. It's much worse for dopants that give free carriers. For five in Si, 3C-SiC and GaN, the measured added resistivity is typically four times r²SCAN's, and can be far more, probably because the carriers' own scattering is left out. So these values aren't those of a crystal with that many free carriers. The change in the force constants is cut off beyond the nearest atoms, in every method alike. Against r²SCAN's own forces for a frozen sound wave, on ten dopants, that put the bonds' part of the scattering off by about 10% in the middle of the acoustic band, and by a typical factor of 1.5 (2.7 at worst) at the lowest frequencies tested, either way. Against published calculations of 12 defects, r²SCAN's added resistivity is within 40% for nine. For three shallow dopants it's about two to four times smaller than theirs, which we haven't explained."}, "results": {"r²SCAN": {"mean_conductivity_at_300_K_without_free_carriers_W_per_m_K": {"pure": 1450, "1e17 per cm³": 1430, "1e18 per cm³": 1300, "1e19 per cm³": 764, "1e20 per cm³": 246, "1e21 per cm³": 87.1}, "defects_per_cm3_that_lower_it_by": {"a tenth": 1e+18, "half": 1.1e+19}, "with_1e20_defects_per_cm3": {"fall_at_300_K_percent": 83, "added_thermal_resistivity_at_300_K_m_K_per_kW": 3.4, "conductivity_at_300_K_with_part_of_the_scattering_W_per_m_K": {"the change of mass alone": 261, "the change of the bonds alone": 560}, "other_conductivities_W_per_m_K": {"at 200 K": {"pure": 2620, "with_defects": 334}, "at 400 K": {"pure": 882, "with_defects": 204}, "at 600 K": {"pure": 435, "with_defects": 157}, "with boundaries that limit free paths to 20 nm, at 300 K": {"pure": 24.7, "with_defects": 20.4}, "with boundaries that limit free paths to 100 nm, at 300 K": {"pure": 111, "with_defects": 63.0}, "with boundaries that limit free paths to 1000 nm, at 300 K": {"pure": 617, "with_defects": 156}}, "below_which_half_of_the_heat_is_carried_by_relaxation_times_at_300_K": {"frequency_THz": {"pure": 5.7}, "free_path_nm": {"pure": 870}}, "mean_scattering_rates_of_phonons_at_300_K_per_ns": {"1.5 THz": {"by_the_defects": 0.082, "by_their_mass_alone": 0.07, "by_their_bonds_alone": 0.012, "in_the_pure_crystal": 3.8}, "2 THz": {"by_the_defects": 0.25, "by_their_mass_alone": 0.22, "by_their_bonds_alone": 0.034, "in_the_pure_crystal": 7.9}, "3 THz": {"by_the_defects": 1.3, "by_their_mass_alone": 1.2, "by_their_bonds_alone": 0.15, "in_the_pure_crystal": 8.1}, "4 THz": {"by_the_defects": 5.1, "by_their_mass_alone": 4.4, "by_their_bonds_alone": 0.58, "in_the_pure_crystal": 4.7}, "6 THz": {"by_the_defects": 35, "by_their_mass_alone": 31, "by_their_bonds_alone": 4.6, "in_the_pure_crystal": 3.8}, "8 THz": {"by_the_defects": 53, "by_their_mass_alone": 49, "by_their_bonds_alone": 32, "in_the_pure_crystal": 9.2}}}, "lowest_resonance": "none up to 8.8 THz, below which over 90% of the pure crystal's heat is carried", "the_guest's_neighbours": [{"to": "4 B", "distance_Å": 2.03, "stretching_constant_eV_per_Å2": 2.9}], "As's_neighbours_in_the_pure_crystal": [{"to": "4 B", "distance_Å": 2.07, "stretching_constant_eV_per_Å2": 8.2}], "principal_stiffnesses_against_moving_that_atom_alone_eV_per_Å2": {"S": [14.8, 14.8, 14.8], "As in the pure crystal": [20.2, 20.2, 20.2]}}, "HSE06": {"mean_conductivity_at_300_K_without_free_carriers_W_per_m_K": {"pure": 1620, "1e17 per cm³": 1600, "1e18 per cm³": 1440, "1e19 per cm³": 816, "1e20 per cm³": 259, "1e21 per cm³": 92.5}, "defects_per_cm3_that_lower_it_by": {"a tenth": 9.1e+17, "half": 1e+19}, "with_1e20_defects_per_cm3": {"fall_at_300_K_percent": 84, "added_thermal_resistivity_at_300_K_m_K_per_kW": 3.2, "conductivity_at_300_K_with_part_of_the_scattering_W_per_m_K": {"the change of mass alone": 277, "the change of the bonds alone": 641}, "other_conductivities_W_per_m_K": {"at 200 K": {"pure": 2810, "with_defects": 355}, "at 400 K": {"pure": 1010, "with_defects": 216}, "at 600 K": {"pure": 505, "with_defects": 167}, "with boundaries that limit free paths to 20 nm, at 300 K": {"pure": 25.3, "with_defects": 20.9}, "with boundaries that limit free paths to 100 nm, at 300 K": {"pure": 114, "with_defects": 64.6}, "with boundaries that limit free paths to 1000 nm, at 300 K": {"pure": 657, "with_defects": 162}}, "below_which_half_of_the_heat_is_carried_by_relaxation_times_at_300_K": {"frequency_THz": {"pure": 5.8}, "free_path_nm": {"pure": 960}}, "mean_scattering_rates_of_phonons_at_300_K_per_ns": {"1.5 THz": {"by_the_defects": 0.075, "by_their_mass_alone": 0.067, "by_their_bonds_alone": 0.0081, "in_the_pure_crystal": 3.2}, "2 THz": {"by_the_defects": 0.24, "by_their_mass_alone": 0.21, "by_their_bonds_alone": 0.024, "in_the_pure_crystal": 6.8}, "3 THz": {"by_the_defects": 1.2, "by_their_mass_alone": 1.1, "by_their_bonds_alone": 0.11, "in_the_pure_crystal": 7.6}, "4 THz": {"by_the_defects": 4.9, "by_their_mass_alone": 4.1, "by_their_bonds_alone": 0.53, "in_the_pure_crystal": 4.7}, "6 THz": {"by_the_defects": 34, "by_their_mass_alone": 29, "by_their_bonds_alone": 4.4, "in_the_pure_crystal": 3.5}, "8 THz": {"by_the_defects": 55, "by_their_mass_alone": 51, "by_their_bonds_alone": 25, "in_the_pure_crystal": 8.4}}}, "lowest_resonance": "none up to 8.9 THz, below which over 90% of the pure crystal's heat is carried", "the_guest's_neighbours": [{"to": "4 B", "distance_Å": 2.02, "stretching_constant_eV_per_Å2": 3.7}], "As's_neighbours_in_the_pure_crystal": [{"to": "4 B", "distance_Å": 2.06, "stretching_constant_eV_per_Å2": 8.9}], "principal_stiffnesses_against_moving_that_atom_alone_eV_per_Å2": {"S": [16.2, 16.2, 16.2], "As in the pure crystal": [21.1, 21.1, 21.1]}}, "PBEsol": {"mean_conductivity_at_300_K_without_free_carriers_W_per_m_K": {"pure": 1250, "1e17 per cm³": 1240, "1e18 per cm³": 1140, "1e19 per cm³": 702, "1e20 per cm³": 240, "1e21 per cm³": 88.1}, "defects_per_cm3_that_lower_it_by": {"a tenth": 1.2e+18, "half": 1.4e+19}, "with_1e20_defects_per_cm3": {"fall_at_300_K_percent": 81, "added_thermal_resistivity_at_300_K_m_K_per_kW": 3.4, "conductivity_at_300_K_with_part_of_the_scattering_W_per_m_K": {"the change of mass alone": 255, "the change of the bonds alone": 589}, "other_conductivities_W_per_m_K": {"at 200 K": {"pure": 2250, "with_defects": 332}, "at 400 K": {"pure": 770, "with_defects": 198}, "at 600 K": {"pure": 382, "with_defects": 149}, "with boundaries that limit free paths to 20 nm, at 300 K": {"pure": 24.3, "with_defects": 20.0}, "with boundaries that limit free paths to 100 nm, at 300 K": {"pure": 108, "with_defects": 61.2}, "with boundaries that limit free paths to 1000 nm, at 300 K": {"pure": 569, "with_defects": 150}}, "below_which_half_of_the_heat_is_carried_by_relaxation_times_at_300_K": {"frequency_THz": {"pure": 5.4}, "free_path_nm": {"pure": 840}}, "mean_scattering_rates_of_phonons_at_300_K_per_ns": {"1.5 THz": {"by_the_defects": 0.087, "by_their_mass_alone": 0.078, "by_their_bonds_alone": 0.0086, "in_the_pure_crystal": 3.5}, "2 THz": {"by_the_defects": 0.27, "by_their_mass_alone": 0.25, "by_their_bonds_alone": 0.025, "in_the_pure_crystal": 7.3}, "3 THz": {"by_the_defects": 1.5, "by_their_mass_alone": 1.3, "by_their_bonds_alone": 0.12, "in_the_pure_crystal": 6.9}, "4 THz": {"by_the_defects": 7.3, "by_their_mass_alone": 5.7, "by_their_bonds_alone": 1.0, "in_the_pure_crystal": 4.9}, "6 THz": {"by_the_defects": 44, "by_their_mass_alone": 39, "by_their_bonds_alone": 4.6, "in_the_pure_crystal": 4.0}, "8 THz": {"by_the_defects": 48, "by_their_mass_alone": 44, "by_their_bonds_alone": 29, "in_the_pure_crystal": 11}}}, "lowest_resonance": "none up to 8.4 THz, below which over 90% of the pure crystal's heat is carried", "the_guest's_neighbours": [{"to": "4 B", "distance_Å": 2.01, "stretching_constant_eV_per_Å2": 3.7}], "As's_neighbours_in_the_pure_crystal": [{"to": "4 B", "distance_Å": 2.07, "stretching_constant_eV_per_Å2": 8.4}], "principal_stiffnesses_against_moving_that_atom_alone_eV_per_Å2": {"S": [15.1, 15.1, 15.1], "As in the pure crystal": [19.5, 19.5, 19.5]}}}, "agreement": "At 300 K, 1e20 of these defects per cm³ lower the mean conductivity by 83% in r²SCAN, 84% in HSE06 and 81% in PBEsol. So the methods agree closely on the added resistivity, whose largest value is 1.04 times the smallest. Beside that of the As that it replaces, the guest's mean stiffness is 27% lower in r²SCAN, 23% lower in HSE06 and 23% lower in PBEsol. In every method the change of mass alone scatters more than that of the bonds. None of them has a resonance in the range that was searched.", "structure": {"host": {"cell_in_Å": {"r²SCAN": {"a": 4.787}, "HSE06": {"a": 4.768}, "PBEsol": {"a": 4.778}}, "sites_in_r²SCAN": [["B", "4a", 0.0, 0.0, 0.0], ["As", "4c", 0.25, 0.25, 0.25]], "starting_structure": "a measured one from the Crystallography Open Database"}, "the_guest's_place_in_r²SCAN_as_fractions_of_the_cell": [0.25, 0.25, 0.25], "nearby_atoms_in_r²SCAN_in_Å_from_the_guest_with_x_along_a_and_y_in_the_plane_of_a_and_b": [["S", 0.0, 0.0, 0.0], ["B", -1.17, -1.17, -1.17], ["B", 1.17, 1.17, -1.17], ["B", 1.17, -1.17, 1.17], ["B", -1.17, 1.17, 1.17], ["As", 2.39, 2.39, 0.01], ["As", -2.39, 0.01, -2.38], ["As", -0.01, 2.39, -2.39], ["As", 2.38, 0.01, 2.39], ["As", 2.38, -2.39, -0.01], ["As", 0.01, -2.39, -2.38], ["As", 2.39, -0.01, -2.39], ["As", -2.39, 2.38, -0.01], ["As", 0.01, 2.38, 2.39], ["As", -2.39, -2.39, 0.02], ["As", -0.02, -2.39, 2.39], ["As", -2.39, -0.02, 2.39]]}, "notes": {"on all the methods": ["These values are for this defect alone, spread at random, with no clusters or precipitates. The higher concentrations may be far more than the crystal can dissolve.", "A charged defect comes with free carriers or with other defects that balance its charge, and their own scattering is left out, as is any heat that carriers conduct. For a shallow dopant, the free carriers can scatter more than the dopant does.", "Spin–orbit coupling is left out.", "In r²SCAN, the added resistivity at 1e20 per cm³ changes by 2.6% without the finest mesh of wavevectors, by relaxation times, and by 1.6% if the second neighbours' own force constants come from the strain alone.", "The pure crystal's own force constants and scattering rates were calculated once beforehand, in 80 core-hours, which the runs below leave out.", "VASP prints its BRMIX warning once in a charged cell's first, rough run, since that starts from neutral atoms' density. That one is harmless."]}, "run_times": ["r²SCAN relaxation in VASP, 2 runs (64 to 216 atoms): 169 to 338 s each on 32 vCPUs (AMD EPYC).", "r²SCAN relaxation in VASP (64 atoms): 33 s on 16 vCPUs (AMD EPYC).", "r²SCAN force constants in VASP (64 atoms): 448 s on 16 vCPUs (Intel Xeon).", "the change in the force constants, and the supercell's stability, 4 runs: 1 to 2 s each on 4 vCPUs (AMD EPYC, Intel Xeon).", "r²SCAN force constants in VASP (216 atoms): 990 s on 32 vCPUs (AMD EPYC).", "the T-matrix, and the Boltzmann equation in phono3py, 3 runs: 250 to 493 s each on 16 vCPUs (AMD EPYC, Intel Xeon).", "the scattering's phase shifts, for any resonances, 3 runs: 79 to 83 s each on 16 vCPUs (AMD EPYC, Intel Xeon).", "HSE06 relaxation in VASP (64 atoms): 248 s on 16 vCPUs (AMD EPYC).", "HSE06 force constants in VASP (64 atoms): 853 s on 16 vCPUs (AMD EPYC).", "PBEsol relaxation in VASP (64 atoms): 42 s on 16 vCPUs (AMD EPYC).", "PBEsol force constants in VASP (64 atoms): 194 s on 16 vCPUs (AMD EPYC)."]}